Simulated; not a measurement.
{"formula": "Na3Sb", "space_group": "Fm-3m", "property": "Mössbauer parameters", "of": {"nucleus": "121Sb"}, "method": {"name": "r²SCAN+rVV10", "program": "dft", "known_error": "In our tests its isomer shifts missed 16 measured ones by 0.5 mm/s on average, and its quadrupole couplings missed 83 measured ones of various elements, three of them Sb's, by 10% in the median."}, "notes": ["The parameters are for atoms at rest. Velocities are for the γ ray of 37.13 keV.", "The isomer shift is against InSb, from the density at the nucleus by a straight line that is fitted to the measured shifts of 16 sites. In our tests that line put InSb itself at +0.47 mm/s, and not at zero. How well it ranks similar crystals hasn't been tested.", "The values leave out spin–orbit coupling.", "The remaining notes are on the crystal's structure and ground state.", "Without spin–orbit coupling, a narrow gap in r²SCAN+rVV10 of a compound of Sb, Te, Hg or Tl can be too wide as well as too narrow.", "With spin–orbit coupling a gap in r²SCAN+rVV10 is usually too narrow, so it needn't be nearer the real one than the gap without."], "structure": {"cell": {"a": 7.427}, "sites": [["Na", "4a", 0, 0, 0], ["Na", "8c", 0.25, 0.25, 0.25], ["Sb", "4b", 0.5, 0.5, 0.5]], "relaxed_in": "r²SCAN+rVV10", "starting_structure": "a calculated one from the Materials Cloud three-dimensional crystals database, as copied in the data set Massive Atomic Diversity"}, "values": {"sites": {"Sb": {"isomer_shift_mm_per_s": 1.2, "quadrupole_coupling_mm_per_s": 0}}}, "ground_state": {"method": "r²SCAN+rVV10", "program": "dft", "energy_above_hull_meV_per_atom": 15, "magnetic_order": "none"}, "notes_on_the_results": {"notes": ["By Löwdin's projections, Sb's valence shell holds 1.74 s and 4.78 p electrons. These counts move charge from anions to cations, so they compare only between sites with like neighbours, and to about 0.03 electron. In a few test crystals an s electron was worth about −19 mm/s of shift, and a p electron +1.", "The remaining notes are on the crystal's structure and ground state.", "The crystal lies 15 meV per atom above another structure of this formula, a measured one (COD 1010292) in space group P6_3/mmc."]}, "run_times": {"this_property": ["r²SCAN+rVV10 single point with electric field gradients (4 atoms, 7×7×7 k-mesh): 5 s on 4 vCPUs (AMD EPYC).", "r²SCAN+rVV10 single point (4 atoms, 7×7×7 k-mesh): 5 s on 4 vCPUs (AMD EPYC).", "Together these used 40 vCPU-seconds."]}}